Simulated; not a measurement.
{"formula": "Sr3LaTa3O12", "space_group": "R3m", "property": "second-order optical susceptibility", "method": {"name": "r²SCAN perturbation theory to third order, for the electrons at low frequency with the ions held", "program": "The DFT code, with our own scripts for the figures over directions", "known_error": "In our tests on 17 crystals with gaps over 1.5 eV in r²SCAN, a main entry was typically 15% from the one measured with infrared light and at worst 3 times it, in NaNO₂, and small entries were far rougher."}, "notes": ["The response has local fields but no excitons, and keeps r²SCAN's own gap, which is about 3.8 eV on its k-mesh, though a mesh can miss the band edges.", "d is half of χ⁽²⁾, in Voigt's notation with x along a and z along c. Symmetry, and Kleinman's at low frequency, gives the entries that aren't listed, and all change sign in the inverted crystal.", "A powder's d is Kurtz and Perry's root mean square over orientations, which ignores phase matching. The largest d is a size, without its sign.", "Miller's ratio is the powder's d over the cube of the mean linear susceptibility.", "A direction in square brackets is a lattice vector's.", "The values leave out spin–orbit coupling.", "The remaining notes are on the crystal's structure and ground state.", "In a wide-gap oxide of Ti, V, Nb, Ta, Mo or W, the gap in r²SCAN is typically 0 to 15% below the measured edge of absorption, by our tests.", "With spin–orbit coupling a gap in r²SCAN is usually too narrow, so it needn't be nearer the real one than the gap without."], "caution": "Some of these results are doubtful; see the notes after them.", "structure": {"cell": {"a": 5.638, "c": 27.169}, "sites": [["Sr", "3a", 0, 0, 0], ["Sr", "3a", 0, 0, 0.1495], ["Sr", "3a", 0, 0, 0.5722], ["La", "3a", 0, 0, 0.4277], ["Ta", "3a", 0, 0, 0.2852], ["Ta", "3a", 0, 0, 0.7091], ["Ta", "3a", 0, 0, 0.8616], ["O", "9b", 0.1628, 0.8372, 0.4951], ["O", "9b", 0.1663, 0.8337, 0.9103], ["O", "9b", 0.1666, 0.8334, 0.3261], ["O", "9b", 0.1693, 0.8307, 0.7418]], "relaxed_in": "r²SCAN", "starting_structure": "a calculated one from the Materials Project"}, "values": {"powder_d_pm_per_V": 1.43, "largest_d_with_pump_and_harmonic_polarised_alike_pm_per_V": 2.01, "light_polarised_for_that_d": "along [1 −1 0]", "d_pm_per_V": {"d22": 2.01, "d33": 0.8, "d31": 0.05}, "refractive_indices_for_light_polarised": {"across c": 2.153, "along c": 2.094}, "miller_ratio_pm_per_V": 0.032}, "ground_state": {"method": "r²SCAN", "program": "dft", "energy_above_hull_meV_per_atom": 33, "magnetic_order": "none"}, "notes_on_the_results": {"notes": ["A vibration at Γ is imaginary, at 168i cm⁻¹, so in r²SCAN the crystal would distort, unless zero-point motion or heat holds it. The values are for the structure as it stands."]}, "run_times": {"this_property": ["r²SCAN DFPT Raman tensors and χ⁽²⁾ with their ground state (19 atoms, 3×3×3 k-mesh, 4×4×4 k-mesh for the density and further k-points of its own for the field's response): 2.5 min on 16 vCPUs (Intel Xeon)."]}}